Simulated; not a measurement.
{"formula": "NiCuZnAl", "space_group": "P4mm", "property": "relaxed structure and formation energy", "method": {"name": "r²SCAN", "program": "dft", "known_error": "On alloys and other crystals with few anions or none in our tests, it missed measured formation enthalpies by 0.05 eV per atom and volumes by 1.5% on average. Its competing phases and elements may have used any of our builds. Put on one zero, their energies agreed within 0.13 meV per atom in nine of ten, but about one magnetic run in fifty ended in another state."}, "notes": ["A learned potential took the relaxation's first steps, and DFT finished it. No distortion of lower symmetry was looked for, except any that an order of spins or orbitals brings, so the crystal may be unstable against one.", "The hull is built from a list of measured and predicted phases of these elements, in the same method. Most of those were relaxed by a learned potential and then loosely by DFT, which in a few left the potential's cell as it was.", "In our tests the cohesive energies of 22 transition metals missed by 0.4 eV per atom on average, and a compound carries its elements' errors in proportion.", "The states at the Fermi level are averaged over about 0.1 eV.", "Our list of phases has no other structure of this formula, so none was compared."], "structure": {"cell": {"a": 2.892, "c": 5.811}, "sites": [["Ni", "1a", 0, 0, 0], ["Cu", "1a", 0, 0, 0.4912], ["Zn", "1b", 0.5, 0.5, 0.7489], ["Al", "1b", 0.5, 0.5, 0.2284]], "relaxed_in": "r²SCAN", "before_relaxation": {"source": "a calculated one from the Alexandria database", "space_group": "P4mm", "cell": {"a": 2.924, "c": 5.905}, "sites": [["Ni", "1a", 0, 0, 0], ["Cu", "1a", 0, 0, 0.4874], ["Zn", "1b", 0.5, 0.5, 0.7473], ["Al", "1b", 0.5, 0.5, 0.2268]]}}, "values": {"formation_energy_eV_per_atom": -0.334, "energy_above_hull_meV_per_atom": 59, "cohesive_energy_eV_per_atom": 3.74, "band_gap_eV": 0.0, "states_at_fermi_level_per_eV_per_atom": 0.32, "unenhanced_sommerfeld_coefficient_mJ_per_K2_per_mol_of_atoms": 0.76, "density_g_per_cm3": 7.33, "volume_Å3_per_atom": 12.15, "magnetic_order": "none", "dimensions_of_bonding": 3, "is_polar": true, "nearest_neighbours_Å": {"Ni–Al": 2.44, "Ni–Zn": 2.51, "Cu–Zn": 2.53}, "neighbours": {"Ni": "4 Al at 2.44 Å, 4 Zn at 2.51 Å, 2 Cu at 2.85 and 2.96 Å and 4 Ni at 2.89 Å", "Cu": "4 Zn at 2.53 Å, 4 Al at 2.55 Å, 2 Ni at 2.85 and 2.96 Å and 4 Cu at 2.89 Å", "Zn": "4 Ni at 2.51 Å, 4 Cu at 2.53 Å, 1 Al at 2.79 Å and 4 Zn at 2.89 Å", "Al": "4 Ni at 2.44 Å, 4 Cu at 2.55 Å, 1 Zn at 2.79 Å and 4 Al at 2.89 Å"}, "lowest_mixture_of_other_formulas": [{"formula": "NiAl", "space_group": "Pm-3m", "share_of_atoms": 0.5, "formation_energy_eV_per_atom": -0.676, "structure_is_from": "the Materials Project"}, {"formula": "Cu5Zn8", "space_group": "I-43m", "share_of_atoms": 0.342, "formation_energy_eV_per_atom": -0.126, "structure_is_from": "the Materials Project"}, {"formula": "Cu3Zn", "space_group": "Pm-3m", "share_of_atoms": 0.158, "formation_energy_eV_per_atom": -0.076, "structure_is_by_analogy": true}], "energy_above_that_mixture_meV_per_atom": 59}, "notes_on_the_results": {"notes": ["The formation energy is relative to ferromagnetic fcc Ni, fcc Cu, hcp Zn and fcc Al.", "No lower state came from starting with parallel or opposed spins."]}, "run_times": {"relaxation_and_ground_state": ["The learned potential PET-OMat, first guess at the structure, which DFT may not use (4 atoms): 10 s on 4 vCPUs (AMD EPYC).", "r²SCAN single point, 11 runs: from 4 s (4 atoms, 192 k-points, spin-polarised) to 39 s (8 atoms, 400 k-points, spin-polarised, light settings) on 4 vCPUs, summing to 3.2 min.", "r²SCAN relaxation (4 atoms, 810 k-points, 6 steps): 28 s on 4 vCPUs (Intel Xeon).", "r²SCAN relaxation (4 atoms, 4,096 k-points, 6 steps): 14 s on 16 vCPUs (AMD EPYC).", "r²SCAN single point with band energies (4 atoms, 968 k-points, bands at 369 k-points): 12 s on 4 vCPUs (AMD EPYC).", "Together these used 20 vCPU-minutes."]}}